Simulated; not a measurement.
{"property": "hyperfine couplings of a paramagnetic defect, as ESR and ENDOR would see them", "host": "wurtzite AlN", "formula": "AlN", "defect": "Ga on a site of Al next to O on a site of N", "symbol": "Ga_Al–O_N", "charge": 0, "spin_S": "1/2", "method": "Every coupling is calculated by DFT, and not measured, in the plane-wave PAW program VASP 6.6.1 (a patched build), with the tensors as in Szász, Hornos, Marsman and Gali (Phys. Rev. B 88, 075202). Each is under its method's name: the screened hybrid HSE06; DD-PBE0, an unscreened hybrid with a share of 1/ε∞ = 0.236 of exact exchange (with ε∞ from r²SCAN in our DFT code); the meta-GGA r²SCAN; or the GGA PBEsol. With less exact exchange a trapped carrier tends to spread further. The cell has 160 sites, on r²SCAN's lattice from our DFT code, with the Γ point alone, a cutoff of 405 eV and the PAW files Al_GW, Ga_d_GW, N and O. The starting structure and the spin came from an earlier search over sites, shapes and spins, in r²SCAN and HSE06 in our DFT code. HSE06 relaxed it at that spin, aiming at forces under 0.05 eV/Å. Each method was then made self-consistent at that one structure and spin, from HSE06's orbitals. To show the one k-point's error, which is probably smaller in the hybrids, PBEsol was also run on a 2×2×2 Monkhorst–Pack mesh. The contact term includes VASP's perturbative term for the core's polarisation at N and O, which VASP finds with a GGA's potential in every method. It leaves out the frozen core's polarisation at Al and Ga. The calculation is scalar-relativistic, with no spin–orbit coupling, and so has no g shift and no orbital term. It has no vibrations either. Nuclear spins, moments and abundances are from EasySpin's table, after Stone (IAEA INDC(NDS)-0658 and 0650).", "lab_check": "For nuclei other than transition-metal guests' own, the method passed its check against 73 measured couplings of 45 centres: HSE06's median error in a coupling's size was 7%, with 65 within 30%. DD-PBE0's was 7%, r²SCAN's 10% and PBEsol's 19%. HSE06's median error in 16 measured quadrupole couplings' sizes was 8%, and 58 of 71 centres had the point group of their source's model. Signs weren't checked, and many of the measured values were read from abstracts or from others' tables. Another 8 measured centres have no finished calculation.", "known_error": "In tests in HSE06 on a few centres, the largest coupling of the atom with the most spin changed by up to 7% in a cell twice as large (5 centres, in SiC, AlN, Si₃N₄ and HfO₂), by up to 3% with a higher cutoff and finer grids (9 centres), and by under 1% when relaxed further (10). In the first two of those tests, weaker couplings changed by up to 11% and 6%. All of those were at the Γ point. For five more centres in smaller cells of InGaZnO₄, In₂O₃ and ZnO, three of them at a mean-value point, the higher cutoff and finer grids changed none by over 4%. In narrower gaps the spin reaches further, and the errors are larger: for Se⁺ in Si, in PBEsol, 512 sites on a mesh changed the nearest Si's coupling by about 20%, and a weaker one by over a factor of two. Each PAW file was tested on a few small radicals or free ions, against all-electron X2C in PySCF in the same functional, with the coupling's operator by our own code. Each isotope below has VASP's error in a for the worst test with s-like spin, and for the worst with pure p or d spin, whose a comes from polarisation alone, where there was such a test. Those errors are percentages of the all-electron HSE06 value, and a positive one lies on the side away from zero. With p or d spin, much of r²SCAN's and PBEsol's difference from HSE06 in a is this error in the core's treatment, so b and the atoms' spins compare the functionals more fairly. The field gradients weren't tested in that way. Quadrupole couplings of B, Zn, Ga, Ge and In may be somewhat off. Searching 61 defects again, with three times the random moves, found a lower state at 7 of their 183 stable charges (4%).", "definitions": "Couplings are for H = S·A·I, with the state's whole spin S, and include the sign of the isotope's magnetic moment. The isotropic part a is the contact term. The axial part b is half of the dipolar principal value of largest size, so an axial tensor has a + 2b along its axis and a − b across it. At g = 2, 28.0 MHz splits a line by 1 mT. Vzz is the electric field gradient's principal value of largest size, and η is |Vxx − Vyy|/|Vzz|. In the methods other than HSE06, b and Vzz are from the principal values whose axes lie nearest to HSE06's. An atom's spin is the net spin, in electrons, of all the space that is nearer to it than to any other atom, so a vacancy's is shared among its neighbours. The parts by angular momentum are those within its PAW sphere, which misses much of a diffuse orbital and can take in some of a neighbour's. Places are in Å from the defect's middle. They and the axes are in the Cartesian frame of the primitive cell below. A small v is a vacancy.", "notes": ["In the search this charge was never the lowest, at any Fermi level in the gap, so it would be seen only out of equilibrium, as after light or irradiation.", "The quadrupole coupling of Al may be somewhat too small, through its PAW file."], "structure_in_HSE06": {"in_words": "One O lies 0.54 Å from a 4-fold site of N, with 3 Al at 1.81 to 1.83 Å. One Ga lies on a 4-fold site of Al, with 3 N at 1.96 to 1.97 Å and 1 O at 2.51 Å. Those two atoms are 2.51 Å apart.", "atoms_as_element_x_y_z_spin": ["O 1.00 -0.59 -0.47 0.15", "Ga -1.00 0.59 0.47 0.39", "Al 0.65 -0.38 -2.23 0.00", "Al 0.63 -2.18 0.35 0.03", "Al 2.18 0.54 0.35 0.03", "N -1.00 2.43 -0.24 0.05", "N -2.58 -0.35 -0.23 0.05", "N -1.03 0.59 2.44 0.10"]}, "spin_on_all_atoms_by_element": {"HSE06": {"Al": 0.15, "Ga": 0.39, "N": 0.3, "O": 0.15}, "DD-PBE0": {"Al": 0.15, "Ga": 0.39, "N": 0.31, "O": 0.15}, "r²SCAN": {"Al": 0.14, "Ga": 0.39, "N": 0.32, "O": 0.15}, "PBEsol": {"Al": 0.18, "Ga": 0.34, "N": 0.33, "O": 0.15}, "PBEsol on the mesh": {"Al": 0.16, "Ga": 0.36, "N": 0.33, "O": 0.15}}, "isotopes": {"⁶⁹Ga": {"I": "3/2", "γ/2π_MHz/T": 10.248, "Q_barn": 0.171, "natural_abundance_percent": 60.108, "tests_on_radicals": {"with s-like spin": {"all_electron_a_in_HSE06_MHz": 1783, "VASP's_error_percent": {"HSE06": -1, "r²SCAN": -3, "PBEsol": 0}}, "with pure p spin": {"all_electron_a_in_HSE06_MHz": -310, "VASP's_error_percent": {"HSE06": 22, "r²SCAN": 31, "PBEsol": 5}}, "VASP's_error_in_b_in_HSE06_percent": -2}}, "¹⁷O": {"I": "5/2", "γ/2π_MHz/T": -5.774, "Q_barn": -0.0256, "natural_abundance_percent": 0.038, "tests_on_radicals": {"with s-like spin": {"all_electron_a_in_HSE06_MHz": -275, "VASP's_error_percent": {"HSE06": 3, "r²SCAN": 15, "PBEsol": 6}}, "with pure p spin": {"all_electron_a_in_HSE06_MHz": -58.8, "VASP's_error_percent": {"HSE06": 5, "r²SCAN": 69, "PBEsol": 19}}, "VASP's_error_in_b_in_HSE06_percent": 2}}, "¹⁴N": {"I": "1", "γ/2π_MHz/T": 3.078, "Q_barn": 0.02044, "natural_abundance_percent": 99.632, "tests_on_radicals": {"with s-like spin": {"all_electron_a_in_HSE06_MHz": 127, "VASP's_error_percent": {"HSE06": 2, "r²SCAN": 13, "PBEsol": 5}}, "with pure p spin": {"all_electron_a_in_HSE06_MHz": 26.2, "VASP's_error_percent": {"HSE06": 6, "r²SCAN": 67, "PBEsol": 22}}, "VASP's_error_in_b_in_HSE06_percent": 3}}, "²⁷Al": {"I": "5/2", "γ/2π_MHz/T": 11.103, "Q_barn": 0.1466, "natural_abundance_percent": 100.0, "tests_on_radicals": {"with s-like spin": {"all_electron_a_in_HSE06_MHz": 640, "VASP's_error_percent": {"HSE06": -1, "r²SCAN": -5, "PBEsol": 0}}, "with pure p spin": {"all_electron_a_in_HSE06_MHz": -118, "VASP's_error_percent": {"HSE06": 4, "r²SCAN": 11, "PBEsol": -4}}, "VASP's_error_in_b_in_HSE06_percent": 0}}}, "about_the_shells": "No symmetry was imposed on the runs. The approximate point group has those of the crystal's operations that keep the nearby atoms within 0.07 Å (0.2 Å in a flexible network, if its bonds match), and the main spins and their couplings within 15%, in HSE06 or on a mesh if one was run. Spins and tensors are averaged over it, since the supercell and its k-point often have less symmetry than the defect. Where they split like nuclei by more than that, the group found is too low. A shell is the nuclei of one element that lie about as far from the defect's middle and whose principal values match within about 5% of the largest, by symmetry or by chance. Its values are their mean, and its place, neighbours and axis are those of one of them. Only the defect's own atoms, those with the most spin and the most strongly coupled are given, and none that lies nearly as close to the defect's image in the next cell. The values are for one frozen structure, whose spin can be gathered on fewer atoms than ESR finds. A real centre that hops or tunnels between like distortions shows their average, and one on another of the host's sites may differ.", "approximate_point_group": "Cs", "shells": [{"nucleus": "⁶⁹Ga", "count": 1, "role": "the defect's own and the one with the most spin in HSE06", "place_Å": "-1.00 0.59 0.47", "neighbours": "3 N at 1.96 to 1.97 Å", "spin_on_each_atom": {"HSE06": 0.391, "DD-PBE0": 0.388, "r²SCAN": 0.394, "PBEsol": 0.34, "PBEsol on the mesh": 0.36}, "spin_in_its_sphere_in_HSE06": {"s": 0.14, "p": 0.137}, "isotropic_a_MHz": {"HSE06": 2799, "DD-PBE0": 2791, "r²SCAN": 2925, "PBEsol": 2518, "PBEsol on the mesh": 2634}, "axial_b_MHz": {"HSE06": 84.4, "DD-PBE0": 84.3, "r²SCAN": 85.2, "PBEsol": 71.9, "PBEsol on the mesh": 77.1}, "principal_values_in_HSE06_MHz": [2967, 2716, 2713], "axis_of_b_in_HSE06": "0.84 -0.49 -0.22", "quadrupole_coupling_eQVzz/h_MHz": {"HSE06": 17.0, "DD-PBE0": 17.2, "r²SCAN": 16.1, "PBEsol": 21.9, "PBEsol on the mesh": 18.3}, "η_in_HSE06": 0.24}, {"nucleus": "¹⁷O", "count": 1, "role": "the defect's own", "place_Å": "1.00 -0.59 -0.47", "from_the_nearest_atom_with_the_most_spin_Å": 2.51, "neighbours": "3 Al at 1.81 to 1.83 Å", "spin_on_each_atom": {"HSE06": 0.154, "DD-PBE0": 0.154, "r²SCAN": 0.153, "PBEsol": 0.146, "PBEsol on the mesh": 0.153}, "spin_in_its_sphere_in_HSE06": {"s": 0.021, "p": 0.086}, "isotropic_a_MHz": {"HSE06": -197, "DD-PBE0": -197, "r²SCAN": -193, "PBEsol": -181, "PBEsol on the mesh": -179}, "core's_part_of_a_in_HSE06_MHz": 12.0, "axial_b_MHz": {"HSE06": -18.6, "DD-PBE0": -18.7, "r²SCAN": -19.0, "PBEsol": -17.0, "PBEsol on the mesh": -18.2}, "principal_values_in_HSE06_MHz": [-235, -179, -179], "axis_of_b_in_HSE06": "0.76 -0.44 -0.47", "quadrupole_coupling_eQVzz/h_MHz": {"HSE06": 3.16, "DD-PBE0": 3.14, "r²SCAN": 3.01, "PBEsol": 2.59, "PBEsol on the mesh": 2.79}, "η_in_HSE06": 0.05}, {"nucleus": "¹⁴N", "count": 1, "place_Å": "-1.03 0.59 2.44", "from_the_nearest_atom_with_the_most_spin_Å": 1.97, "neighbours": "3 Al at 1.86 to 1.88 Å and 1 Ga at 1.97 Å", "spin_on_each_atom": {"HSE06": 0.097, "DD-PBE0": 0.098, "r²SCAN": 0.101, "PBEsol": 0.093, "PBEsol on the mesh": 0.097}, "spin_in_its_sphere_in_HSE06": {"s": 0.014, "p": 0.056}, "isotropic_a_MHz": {"HSE06": 40.3, "DD-PBE0": 40.3, "r²SCAN": 43.5, "PBEsol": 38.5, "PBEsol on the mesh": 36.7}, "core's_part_of_a_in_HSE06_MHz": -3.61, "axial_b_MHz": {"HSE06": 4.34, "DD-PBE0": 4.37, "r²SCAN": 4.59, "PBEsol": 4.01, "PBEsol on the mesh": 4.23}, "principal_values_in_HSE06_MHz": [49.0, 36.0, 35.8], "axis_of_b_in_HSE06": "-0.39 0.22 0.89", "quadrupole_coupling_eQVzz/h_MHz": {"HSE06": 0.93, "DD-PBE0": 0.93, "r²SCAN": 0.94, "PBEsol": 1.04, "PBEsol on the mesh": 0.95}, "η_in_HSE06": 0.1}, {"nucleus": "¹⁴N", "count": 2, "place_Å": "-2.58 -0.35 -0.23", "from_the_nearest_atom_with_the_most_spin_Å": 1.96, "neighbours": "3 Al at 1.87 to 1.89 Å and 1 Ga at 1.96 Å", "spin_on_each_atom": {"HSE06": 0.054, "DD-PBE0": 0.055, "r²SCAN": 0.056, "PBEsol": 0.055, "PBEsol on the mesh": 0.057}, "spin_in_its_sphere_in_HSE06": {"s": 0.007, "p": 0.029}, "isotropic_a_MHz": {"HSE06": 24.0, "DD-PBE0": 24.0, "r²SCAN": 26.1, "PBEsol": 24.6, "PBEsol on the mesh": 21.8}, "core's_part_of_a_in_HSE06_MHz": -1.85, "axial_b_MHz": {"HSE06": 2.43, "DD-PBE0": 2.45, "r²SCAN": 2.58, "PBEsol": 2.3, "PBEsol on the mesh": 2.53}, "principal_values_in_HSE06_MHz": [28.8, 21.6, 21.5], "axis_of_b_in_HSE06": "0.99 0.02 0.16", "quadrupole_coupling_eQVzz/h_MHz": {"HSE06": 1.08, "DD-PBE0": 1.08, "r²SCAN": 1.1, "PBEsol": 1.14, "PBEsol on the mesh": 1.09}, "η_in_HSE06": 0.14}, {"nucleus": "²⁷Al", "count": 2, "place_Å": "-2.55 3.27 0.38", "from_the_nearest_atom_with_the_most_spin_Å": 3.09, "neighbours": "4 N at 1.87 to 1.90 Å", "spin_on_each_atom": {"HSE06": 0.01, "DD-PBE0": 0.01, "r²SCAN": 0.009, "PBEsol": 0.01, "PBEsol on the mesh": 0.01}, "spin_in_its_sphere_in_HSE06": {"s": 0.002, "p": 0.002, "d": 0.002}, "isotropic_a_MHz": {"HSE06": 18.5, "DD-PBE0": 18.8, "r²SCAN": 19.4, "PBEsol": 22.3, "PBEsol on the mesh": 18.0}, "axial_b_MHz": {"HSE06": 1.0, "DD-PBE0": 1.01, "r²SCAN": 1.04, "PBEsol": 0.94, "PBEsol on the mesh": 1.0}, "principal_values_in_HSE06_MHz": [20.5, 17.7, 17.4], "axis_of_b_in_HSE06": "0.83 0.01 -0.56", "quadrupole_coupling_eQVzz/h_MHz": {"HSE06": 2.0, "DD-PBE0": 2.0, "r²SCAN": 1.96, "PBEsol": 1.92, "PBEsol on the mesh": 1.92}, "η_in_HSE06": 0.29}, {"nucleus": "²⁷Al", "count": 2, "place_Å": "3.69 -0.34 2.85", "from_the_nearest_atom_with_the_most_spin_Å": 5.34, "neighbours": "4 N at 1.89 to 1.90 Å", "spin_on_each_atom": {"HSE06": 0.003, "DD-PBE0": 0.003, "r²SCAN": 0.003, "PBEsol": 0.004, "PBEsol on the mesh": 0.003}, "spin_in_its_sphere_in_HSE06": {"s": 0.001, "p": 0.001}, "isotropic_a_MHz": {"PBEsol": 9.39, "PBEsol on the mesh": 6.0}, "axial_b_MHz": {"HSE06": 0.4, "DD-PBE0": 0.4, "r²SCAN": 0.4, "PBEsol": 0.37, "PBEsol on the mesh": 0.41}, "principal_values_in_HSE06_MHz": [8.09, 7.01, 6.8], "axis_of_b_in_HSE06": "0.77 -0.63 0.08", "quadrupole_coupling_eQVzz/h_MHz": {"HSE06": 1.46, "DD-PBE0": 1.46, "r²SCAN": 1.44, "PBEsol": 1.41, "PBEsol on the mesh": 1.38}, "η_in_HSE06": 0.57}, {"nucleus": "²⁷Al", "count": 2, "caution": "Some of these results are doubtful; see the notes after them.", "place_Å": "5.26 0.56 0.37", "from_the_nearest_atom_with_the_most_spin_Å": 6.27, "neighbours": "4 N at 1.87 to 1.90 Å", "spin_on_each_atom": {"HSE06": 0.002, "DD-PBE0": 0.002, "r²SCAN": 0.002, "PBEsol": 0.003, "PBEsol on the mesh": 0.002}, "spin_in_its_sphere_in_HSE06": {"s": 0.001}, "isotropic_a_MHz": {"HSE06": 7.76, "DD-PBE0": 7.84, "r²SCAN": 8.57, "PBEsol": 11.9, "PBEsol on the mesh": 5.32}, "axial_b_MHz": {"HSE06": -0.12, "DD-PBE0": -0.13, "r²SCAN": -0.13, "PBEsol": -0.12, "PBEsol on the mesh": -0.14}, "principal_values_in_HSE06_MHz": [7.95, 7.82, 7.51], "axis_of_b_in_HSE06": "0.05 -0.50 0.86", "quadrupole_coupling_eQVzz/h_MHz": {"HSE06": 2.21, "DD-PBE0": 2.21, "r²SCAN": 2.17, "PBEsol": 2.14, "PBEsol on the mesh": 2.12}, "η_in_HSE06": 0.31, "notes_on_the_results": {"caution": ["Between the one k-point and the mesh, PBEsol differs by over a third in this shell's largest hyperfine coupling, so every method is rough there."]}}, {"nucleus": "¹⁴N", "count": 2, "place_Å": "2.12 0.54 2.24", "from_the_nearest_atom_with_the_most_spin_Å": 3.6, "neighbours": "4 Al at 1.89 to 1.90 Å", "spin_on_each_atom": {"HSE06": 0.013, "DD-PBE0": 0.013, "r²SCAN": 0.013, "PBEsol": 0.013, "PBEsol on the mesh": 0.014}, "spin_in_its_sphere_in_HSE06": {"s": 0.002, "p": 0.004}, "isotropic_a_MHz": {"HSE06": 6.61, "DD-PBE0": 6.65, "r²SCAN": 6.42, "PBEsol": 7.74, "PBEsol on the mesh": 5.75}, "core's_part_of_a_in_HSE06_MHz": -0.22, "axial_b_MHz": {"HSE06": 0.47, "DD-PBE0": 0.47, "r²SCAN": 0.5, "PBEsol": 0.41, "PBEsol on the mesh": 0.5}, "principal_values_in_HSE06_MHz": [7.54, 6.17, 6.11], "axis_of_b_in_HSE06": "0.74 0.09 0.67", "quadrupole_coupling_eQVzz/h_MHz": {"HSE06": 0.25, "DD-PBE0": 0.25, "r²SCAN": 0.26, "PBEsol": 0.26, "PBEsol on the mesh": 0.22}, "η_in_HSE06": 0.77}], "agreement_between_methods": {"about": "Each is against HSE06. The overlap is 1 − Σ|s − s′|/Σ(|s| + |s′|) over all atoms, and is 1 where their spins are the same. The counts and the mean are over the shells above that have a principal value of 5 MHz or more in HSE06, and the mean is of the changes' sizes, in the principal value whose axis lies nearest to that of HSE06's largest. DD-PBE0 has nearly HSE06's share of exact exchange in this host, so their agreement is little test.", "DD-PBE0": {"overlap_of_the_atoms'_spins": 1.0, "shells_with_the_same_sign_of_a": "8 of 8", "same_strongest_shell": true, "mean_change_in_the_largest_principal_value_percent": 1}, "r²SCAN": {"overlap_of_the_atoms'_spins": 0.98, "shells_with_the_same_sign_of_a": "8 of 8", "same_strongest_shell": true, "mean_change_in_the_largest_principal_value_percent": 5}, "PBEsol": {"overlap_of_the_atoms'_spins": 0.94, "shells_with_the_same_sign_of_a": "8 of 8", "same_strongest_shell": true, "mean_change_in_the_largest_principal_value_percent": 17}}, "host_crystal": {"space_group": "P6_3mc", "primitive_cell_Å": ["3.1071 0.0000 0.0000", "-1.5536 2.6908 0.0000", "0.0000 0.0000 4.9789"], "supercell_matrix": [[-4, 0, 0], [1, -2, 2], [2, 5, 0]], "nearest_image_Å": 12.4}, "run_times": ["a rough start in PBEsol or PBEsol+U, an HSE06 relaxation, and the couplings in HSE06 and then in the three other methods, and in PBEsol on a mesh, in VASP (160 atoms): 4,267 s on 16 vCPUs (AMD EPYC)."]}